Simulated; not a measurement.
{"title": "Selective deposition: binding and first reactions of Ru(acac)₂(CO)₂ [bis(acetylacetonato)dicarbonylruthenium] on amorphous Si₃N₄ with 4.3 NH₂ and 4.3 NH per nm²", "notation": "A star marks what is bound to the surface. acac is acetylacetonato and CO is carbonyl.", "series": [{"series": "Selective deposition: Ru(acac)₂(CO)₂ [bis(acetylacetonato)dicarbonylruthenium] on each surface", "what_changes": "the surface"}, {"series": "Selective deposition: each precursor on amorphous Si₃N₄ with 4.3 NH₂ and 4.3 NH per nm²", "what_changes": "the precursor"}], "method": {"slab": "The slab was cut from a glass that learned NEP potentials quenched from the melt, and that r²SCAN+rVV10 relaxed to zero stress. Its lower part is held, and the cut bonds there are capped with H. The learned PET-MAD-S 1.6 annealed both the glass and the slab's top, and r²SCAN+rVV10 then chose among several forms. The cell holds 2 copies of that patch, and the counts and areas in its description are for one. For this record DFT relaxed all but the 78 held atoms of the slab's 210 (Si₆₂N₉₂H₅₆), in a periodic cell of 14.85 by 15.68 Å at 91° (2.33 nm²) that is 32.5 Å high.", "dft": "Plane-wave PAW DFT, with a cutoff of 540 eV (around which the plane waves fade out), the Γ point alone, Gaussian smearing of 0.01 eV and a dipole correction. Each gas is one molecule in a box, at the same cutoff. Structures were converged on r²SCAN+rVV10's own forces, to 0.03 eV/Å unless a doubt says otherwise, by our optimiser, in which a learned potential only chooses the next point. Each energy is then a single point with a search for lower electronic states, magnetic ones included. The values in HSE06-D3(BJ), optB88-vdW, rev-vdW-DF2 and ωB97M-V are such single points on r²SCAN+rVV10's structures, and not those methods' own minima or saddles.", "search_for_poses": "Poses of the whole molecule were proposed by the learned potential PET-MAD-S 1.6.0 and another learned potential, from 240 starts and by brief heating. DFT relaxed 6 of the lowest. The bound state is the lowest that stayed whole, of those and of the reactions' own starts, and a lower one may exist.", "search_for_reactions": "The sorts of reaction were chosen by rule, from the molecule's groups and the face's sites. Each was searched with the potential PET-MAD (PET-MAD-S 1.6, learned from r²SCAN without spin), with D3(BJ) added, from many docked starts at a few sites of each kind and from the lowest poses, by climbing from half-made bonds and by driving them. A second search with a learned potential proposed further paths. DFT followed the likeliest paths of the likeliest sorts, going by their tops and by how firmly their products are held. A product is its own path's, and a lower one may lie at another site. A saddle has a negative curvature in DFT, and was followed down on both sides. No barrier was searched for between the gas, the bound state and a path's own start. A lower path, or another reaction altogether, may exist.", "warnings": "The optimiser's points go through the program's interface for dynamics, which can warn of a trajectory's energy whenever the search jumps to an unrelated structure. A real change of electronic state at a given structure shows against its single point, and is then listed as a doubt.", "states": "All of these are r²SCAN+rVV10's, unless a key names another method. An atom's number is its place in the cell, and a bonded neighbour is any atom within about 1.3 times the sum of the covalent radii, which at a saddle can be a mere contact. Energies count from the surface before the step, with any arriving gas far away. An imaginary wavenumber is from DFT's curvature along a direction that the optimiser's model gave, so its size is a lower limit. A slab's gap and edges are those of the whole thin slab at its k-points, surface states and underside included, so they aren't the material's own. Where a molecule has no bound empty level, its LUMO is a state of its box. The dipole is the whole cell's, and is positive where its positive end is on top. Lists of vibrations hold the other atoms still, and so can give a smaller imaginary one. Positions are those of the molecule and the atoms that hold it, with the vacuum along +z."}, "known_errors": ["This method's transition states missed our check against measurements: r²SCAN+rVV10 put 18 of 19, mostly of small molecules on silicon and metals, lower against the gas than experiments do, and was off by 0.38 eV on average (76% of their mean size, or 3.7 decades in a rate at 250 °C), and rev-vdW-DF2 by 0.30 eV (59%). A second check judged r²SCAN+rVV10's mean errors by pass marks that we fixed beforehand. Its measurements are mostly of small molecules, and its desorptions mostly of weakly bound ones, near 200 K. The 55 free-energy barriers to desorption from metals were 22% off, mostly too high, which passes, but is no better than guessing one value for all (rev-vdW-DF2 was 30% off, mostly too low, and misses). Without Au and Ag r²SCAN+rVV10's error is 32%, which would miss. The 31 on bare oxides and graphite were 18% off, which passes (rev-vdW-DF2 was 29% off, and misses). The 20 prefactors of desorption were 1.5 decades off, mostly too high, which only just passes, but is no better than guessing one value for all. The 16 free-energy barriers to a first reaction on metals were 26% off, mostly too low, which misses (rev-vdW-DF2 was 26% off, mostly too low, and misses). The 14 free-energy barriers to a layer's decomposition on metals were 51% off, mostly too high, which misses, and is no better than guessing one value for all (rev-vdW-DF2 was 50% off, and misses). The worst was four times too high, in a perfect layer that left its fragments no free site, and 3 more layers gave no value. The 10 chances that a precursor reacts at a collision were 4.2 decades off, too high in 8, which misses, and is no better than guessing one value for all (rev-vdW-DF2 was 4.0 decades off, too high in 8, and misses). About half of those references are our estimates from the dose that saturates a face, whereas the calculation is for its best site. The 12 chances that H₂ or CH₄ reacts at a collision with a metal were 1.6 decades off, too high in 12, which passes (rev-vdW-DF2 was 1.0 decades off, too high in 10, and passes). The 43 full layers' densities were 27% off, which misses. On metals the outcome was right for 42 of 43 molecules that react on heating, and 18 of 27 that leave whole, which misses. Another 5 of its slowest cases hadn't ended. No rate was checked for a precursor of Mo, Ru or Hf, on a native oxide, or for any precursor on a layer.", "In r²SCAN+rVV10, 39 bound states moved by 0.02 eV on average (1% of the binding), and by 0.2 eV at most. The tops of 34 fastest reactions moved by 0.11 eV (11% of the barrier): four were lower by 0.1 to 0.5 eV, and three were higher, the worst by 0.8 and 1.2 eV. Once a slower reaction's top fell by 0.5 eV, which made it the fastest. Both searches share their potentials and their rules for sites, so they can miss the same path.", "Outside the rates, energies are electronic ones, extrapolated to no smearing, with no zero-point, thermal or entropy terms and no spin–orbit coupling. They hold for this slab and coverage, and the slab's size wasn't varied for this case.", "The face is one ideal slab, without steps, defects or impurities other than any that its description names, and it carries one such molecule in each cell.", "These are calculated steps on ideal slabs, and no forecast of whether or where a film grows, even where the methods agree. A rule that we built on such steps called 22 of 50 published cases of selective deposition rightly (44%), where always saying “no selectivity” gets 25.", "The Si₃N₄ slab isn't in its lowest form. The values here count from the slab as it was prepared, unless they say otherwise."], "doubts": ["This is one patch of 1.2 nm² of one glass, whose sites differ from each other and from other patches'. Its top has tetrahedra that share an edge, which may be unusually reactive.", "Some of these results are doubtful; see the notes after them."], "binding": {"value": {"quantity": "adsorption energy, which is negative where it binds. With its sign turned it's the barrier to desorption, if none lies in the way of adsorption", "eV": {"r²SCAN+rVV10": -1.04, "HSE06-D3(BJ)": -1.15, "optB88-vdW": -1.21, "rev-vdW-DF2": -0.86, "ωB97M-V": -1.18}, "agreement": "The slab's 5 methods with dispersion agree on the sign, and span 0.35 eV, or 34% of r²SCAN+rVV10's value."}, "relaxed_poses_above_the_lowest_in_r²SCAN+rVV10_eV": "0.00, 0.00, 0.04, 0.05, 0.19 (it reacted), 0.22. These are the relaxations' own energies, before any search for a lower magnetic state.", "held_by": "3 hydrogen bonds between its O and the face's H", "shortest_distances_Å": {"its O to the face's H": 2.22}, "states": {"the surface alone": {"bonded_neighbours_Å": {"H190": "N188 1.01", "H203": "N199 1.01"}, "bader_charges_e": {"H190": 0.39, "H203": 0.38}, "gap_eV": {"r²SCAN+rVV10": 3.77, "HSE06-D3(BJ)": 4.4}, "band_edges_from_the_vacuum_eV": {"r²SCAN+rVV10": {"highest_filled": -4.53, "lowest_empty": -0.76}, "HSE06-D3(BJ)": {"highest_filled": -5.15, "lowest_empty": -0.75}}, "dipole_e_Å": 0.96}, "the free molecule": {"bonded_neighbours_Å": {"Ru211": "C242 1.86, C240 1.86, O228 2.05, O218 2.05, O232 2.06, O214 2.06", "O232": "C230 1.27, Ru211 2.06", "O243": "C242 1.15"}, "bader_charges_e": {"Ru211": 1.44, "O232": -1.18, "O243": -1.18}, "homo_lumo_gap_eV": {"r²SCAN+rVV10": 3.42, "HSE06-D3(BJ)": 4.34}}, "the bound molecule": {"bonded_neighbours_Å": {"H190": "N188 1.01", "H203": "N199 1.01", "Ru211": "C242 1.85, C240 1.86, O228 2.05, O218 2.06, O214 2.06, O232 2.07", "O232": "C230 1.28, Ru211 2.07", "O243": "C242 1.15"}, "bader_charges_e": {"H190": 0.41, "H203": 0.41, "Ru211": 1.44, "O232": -1.19, "O243": -1.21, "sum over the atoms from the gas": -0.04}, "gap_eV": {"r²SCAN+rVV10": 2.39, "HSE06-D3(BJ)": 3.42}, "dipole_e_Å": 1.08}}, "vibrations": {"method": "r²SCAN+rVV10, harmonic, with imaginary wavenumbers written as negative", "moving_atoms": "C12H14O6Ru", "zero_point_energy_less_the_reactants_eV": 0.03, "wavenumbers_per_cm": [3187, 3185, 3156, 3143, 3141, 3137, 3106, 3103, 3098, 3092, 3037, 3033, 3020, 3017, 2081, 2011, 1593, 1580, 1556, 1553, 1490, 1485, 1468, 1465, 1463, 1461, 1457, 1449, 1434, 1429, 1381, 1381, 1364, 1360, 1290, 1286, 1225, 1223, 1045, 1044, 1043, 1041, 1039, 1032, 1025, 1018, 963, 959, 947, 944, 802, 795, 700, 696, 675, 668, 663, 656, 632, 594, 568, 559, 555, 535, 510, 490, 462, 450, 432, 427, 317, 299, 274, 268, 256, 246, 228, 223, 215, 200, 170, 161, 158, 135, 118, 112, 107, 88, 81, 78, 68, 62, 58, 48, 43, 39, 28, 21, 15]}, "positions_Å": "N188 9.45 14.34 13.82; H190 8.91 13.70 14.39; N199 14.21 10.28 14.06; H203 13.50 10.78 14.59; Ru211 10.97 10.87 17.08; C212 14.42 9.60 19.37; C213 13.38 9.62 18.28; O214 12.53 10.57 18.39; C215 13.41 8.65 17.28; C216 12.58 8.56 16.15; C217 12.84 7.47 15.17; O218 11.63 9.36 15.84; H219 13.93 9.46 20.33; H220 14.92 10.57 19.40; H221 15.16 8.81 19.22; H222 14.18 7.89 17.36; H223 13.55 7.83 14.42; H224 13.27 6.59 15.64; H225 11.94 7.19 14.64; C226 10.69 14.44 19.48; C227 11.16 13.49 18.41; O228 10.52 12.40 18.37; C229 12.22 13.88 17.58; C230 12.77 13.17 16.51; C231 13.92 13.76 15.76; O232 12.37 12.03 16.08; H233 11.32 15.32 19.56; H234 9.66 14.74 19.26; H235 10.67 13.91 20.44; H236 12.68 14.84 17.80; H237 14.62 12.97 15.48; H238 13.58 14.20 14.82; H239 14.44 14.52 16.33; C240 9.85 9.70 17.98; O241 9.16 8.96 18.53; C242 9.54 11.40 16.04; O243 8.59 11.83 15.53"}, "reactions": [{"sort": "exchange of its acac with the face's N–H", "equation": "N–H* + Ru(acac)₂(CO)₂ → N–Ru(acac)(CO)₂* + Hacac", "reacting_bonds": {"where_the_path's_search_began": "at an NH₂ bonded to one Si, with that group's own hydrogen, from a start that also touches an NH₂ bonded to one Si", "bonds_to_form": ["H189–O214", "Ru211–N187"], "bonds_to_break": ["N187–H189"], "pairs_that_the_search_drew_together": ["Ru211–N181"], "bonds_free_to_break_or_stay": ["Ru211–O214", "Ru211–O218"]}, "outcome": "Two saddles were found on the path.", "doubts": ["Some of these results are doubtful; see the notes after them."], "values": [{"quantity": "barrier, from the bound molecule to the highest saddle", "eV": {"r²SCAN+rVV10": 1.4, "HSE06-D3(BJ)": 1.31, "optB88-vdW": 1.3, "rev-vdW-DF2": 1.33, "ωB97M-V": 1.43}, "agreement": "The slab's 5 methods with dispersion span 0.13 eV, or 9% of r²SCAN+rVV10's value."}, {"quantity": "energy of the highest saddle, from the reactants apart", "eV": {"r²SCAN+rVV10": 0.36, "HSE06-D3(BJ)": 0.16, "optB88-vdW": 0.09, "rev-vdW-DF2": 0.46, "ωB97M-V": 0.25}, "agreement": "The slab's 5 methods with dispersion agree on the sign, and span 0.37 eV, or 103% of r²SCAN+rVV10's value."}, {"quantity": "reaction energy with all the products on the surface, from the reactants apart", "eV": {"r²SCAN+rVV10": 0.01, "HSE06-D3(BJ)": -0.16, "optB88-vdW": -0.21, "rev-vdW-DF2": 0.14, "ωB97M-V": -0.06}, "agreement": "The slab's 5 methods with dispersion disagree on the sign, and span 0.35 eV."}, {"quantity": "reaction energy with the by-product in the gas, from the reactants apart", "eV": {"r²SCAN+rVV10": 1.17, "HSE06-D3(BJ)": 0.88, "optB88-vdW": 0.96, "rev-vdW-DF2": 1.06, "ωB97M-V": 1.21}, "agreement": "The slab's 5 methods with dispersion agree on the sign, and span 0.33 eV, or 28% of r²SCAN+rVV10's value."}, {"quantity": "desorption energy of the by-product, which includes the surface's relaxation afterwards, with no barrier searched for", "eV": {"r²SCAN+rVV10": 1.16, "HSE06-D3(BJ)": 1.04, "optB88-vdW": 1.17, "rev-vdW-DF2": 0.92, "ωB97M-V": 1.27}, "agreement": "The slab's 5 methods with dispersion agree on the sign, and span 0.35 eV, or 30% of r²SCAN+rVV10's value."}], "notes": ["Where two minima follow each other on the path, the saddle between them wasn't located. They can differ in conformation or in bonding.", "HSE06-D3(BJ)'s values are less sure, since the program warned of saddle 1 (dispersion reference change)."], "states": [{"state": "the path's start", "is": "a minimum", "energy_eV": -0.78, "lengths_Å": {"H189–O214": 2.31, "Ru211–N187": 3.85, "N187–H189": 1.01, "Ru211–N181": 5.08, "Ru211–O214": 2.07, "Ru211–O218": 2.06}, "bonded_neighbours_Å": {"N181": "H183 1.01, H185 1.02, Si121 1.74", "N187": "H189 1.01, H191 1.01, Si123 1.71", "H189": "N187 1.01", "Ru211": "C242 1.85, C240 1.86, O218 2.06, O228 2.06, O232 2.06, O214 2.07", "O214": "C213 1.28, Ru211 2.07", "O218": "C216 1.27, Ru211 2.06"}, "bader_charges_e": {"N181": -1.55, "N187": -1.6, "H189": 0.4, "Ru211": 1.44, "O214": -1.19, "O218": -1.15, "sum over the atoms from the gas": -0.02}, "gap_eV": {"r²SCAN+rVV10": 2.27, "HSE06-D3(BJ)": 3.3}, "dipole_e_Å": 1.1}, {"state": "saddle 1", "is": "a saddle", "energy_eV": 0.36, "lengths_Å": {"H189–O214": 2.15, "Ru211–N187": 2.83, "N187–H189": 1.01, "Ru211–N181": 4.15, "Ru211–O214": 2.96, "Ru211–O218": 2.07}, "angles_deg": {"N187–H189–O214": 115, "Ru211–O214–H189": 64, "H189–N187–Ru211": 78, "O214–Ru211–N187": 56, "O218–Ru211–N187": 91}, "imaginary_wavenumber_per_cm": 68, "bonded_neighbours_Å": {"N181": "H183 1.01, H185 1.01, Si121 1.73", "N187": "H189 1.01, H191 1.02, Si123 1.76", "H189": "N187 1.01", "Ru211": "C242 1.80, C240 1.86, O228 2.06, O232 2.06, O218 2.07", "O214": "C213 1.25", "O218": "C216 1.29, Ru211 2.07"}, "bader_charges_e": {"N181": -1.56, "N187": -1.54, "H189": 0.41, "Ru211": 1.37, "O214": -1.24, "O218": -1.18}, "gap_eV": {"r²SCAN+rVV10": 1.86, "HSE06-D3(BJ)": 2.94}, "dipole_e_Å": 1.03}, {"state": "intermediate 1", "is": "a minimum", "energy_eV": -0.76, "lengths_Å": {"H189–O214": 2.4, "Ru211–N187": 2.23, "N187–H189": 1.02, "Ru211–N181": 4.04, "Ru211–O214": 4.2, "Ru211–O218": 2.04}}, {"state": "intermediate 2", "is": "a minimum", "energy_eV": -0.75, "lengths_Å": {"H189–O214": 2.4, "Ru211–N187": 2.23, "N187–H189": 1.02, "Ru211–N181": 4.04, "Ru211–O214": 4.2, "Ru211–O218": 2.04}}, {"state": "saddle 2", "is": "a saddle", "energy_eV": 0.25, "lengths_Å": {"H189–O214": 1.09, "Ru211–N187": 2.18, "N187–H189": 1.6, "Ru211–N181": 4.07, "Ru211–O214": 3.76, "Ru211–O218": 2.04}, "angles_deg": {"N187–H189–O214": 156, "Ru211–O214–H189": 24, "H189–N187–Ru211": 95, "O214–Ru211–N187": 43, "O218–Ru211–N187": 79}, "imaginary_wavenumber_per_cm": 278, "bonded_neighbours_Å": {"N181": "H183 1.01, H185 1.02, Si121 1.74", "N187": "H191 1.02, Si123 1.74, Ru211 2.18", "H189": "O214 1.09", "Ru211": "C240 1.85, C242 1.86, O218 2.04, O228 2.06, O232 2.09, N187 2.18", "O214": "H189 1.09, C213 1.30", "O218": "C216 1.27, Ru211 2.04"}, "bader_charges_e": {"N181": -1.54, "N187": -1.67, "H189": 0.63, "Ru211": 1.39, "O214": -1.23, "O218": -1.18}, "gap_eV": {"r²SCAN+rVV10": 1.65, "HSE06-D3(BJ)": 2.65}, "dipole_e_Å": 1.4}, {"state": "the path's end", "is": "a minimum", "energy_eV": 0.01, "lengths_Å": {"H189–O214": 1.01, "Ru211–N187": 2.1, "N187–H189": 2.83, "Ru211–N181": 3.99, "Ru211–O214": 4.05, "Ru211–O218": 2.09}, "bonded_neighbours_Å": {"N181": "H183 1.01, H185 1.02, Si121 1.73", "N187": "H191 1.02, Si123 1.70, Ru211 2.10", "H189": "O214 1.01", "Ru211": "C240 1.85, C242 1.88, O228 2.05, O218 2.09, O232 2.09, N187 2.10", "O214": "H189 1.01, C213 1.31", "O218": "C216 1.27, Ru211 2.09"}, "bader_charges_e": {"N181": -1.56, "N187": -1.67, "H189": 0.66, "Ru211": 1.4, "O214": -1.2, "O218": -1.18}, "gap_eV": {"r²SCAN+rVV10": 1.55, "HSE06-D3(BJ)": 2.49}, "dipole_e_Å": 1.29}, {"state": "the surface after the step", "is": "a minimum", "lengths_Å": {"Ru211–N187": 1.94, "Ru211–N181": 3.89}, "bonded_neighbours_Å": {"N181": "H183 1.01, H185 1.02, Si121 1.73", "N187": "H191 1.02, Si123 1.74, Ru211 1.94", "Ru211": "C242 1.83, C240 1.86, N187 1.94, O228 2.09, O232 2.09"}, "bader_charges_e": {"N181": -1.56, "N187": -1.54, "Ru211": 1.26}, "gap_eV": {"r²SCAN+rVV10": 1.73, "HSE06-D3(BJ)": 2.84}, "band_edges_from_the_vacuum_eV": {"r²SCAN+rVV10": {"highest_filled": -4.36, "lowest_empty": -2.63}, "HSE06-D3(BJ)": {"highest_filled": -4.97, "lowest_empty": -2.14}}, "dipole_e_Å": 1.16}, {"state": "the leaving gas", "is": "a molecule of C₅H₈O₂", "lengths_Å": {"H189–O214": 1.03}, "bonded_neighbours_Å": {"H189": "O214 1.03", "O214": "H189 1.03, C213 1.32", "O218": "C216 1.25"}, "bader_charges_e": {"H189": 0.64, "O214": -1.2, "O218": -1.2}, "homo_lumo_gap_eV": {"r²SCAN+rVV10": 4.08, "HSE06-D3(BJ)": 4.96}}], "vibrations_at_its_top": {"method": "r²SCAN+rVV10, harmonic, with imaginary wavenumbers written as negative", "moving_atoms": "C12H15O6Ru", "zero_point_energy_less_the_reactants_eV": 0.01, "wavenumbers_per_cm": [3417, 3195, 3170, 3141, 3135, 3131, 3113, 3097, 3092, 3078, 3077, 3028, 3018, 3013, 3002, 2084, 2018, 1628, 1598, 1556, 1538, 1497, 1486, 1476, 1471, 1469, 1466, 1462, 1458, 1442, 1422, 1392, 1378, 1377, 1369, 1292, 1243, 1221, 1218, 1112, 1049, 1043, 1042, 1037, 1033, 1028, 1028, 1021, 962, 955, 940, 930, 864, 803, 795, 693, 679, 673, 661, 646, 643, 583, 574, 566, 562, 540, 532, 510, 478, 451, 432, 420, 399, 305, 294, 274, 244, 237, 222, 213, 189, 183, 171, 165, 160, 146, 131, 125, 113, 98, 90, 84, 77, 72, 60, 58, 52, 44, 33, 29, 12, -68]}, "positions_Å": {"saddle 1": "Si121 4.41 8.79 12.26; Si123 3.11 5.92 12.55; N181 3.76 8.83 13.87; H183 3.94 8.04 14.49; H185 4.06 9.67 14.34; N187 2.22 6.46 13.96; H189 1.36 5.96 14.15; H191 2.03 7.46 14.00; Ru211 2.20 6.34 16.79; C212 -2.47 7.53 15.36; C213 -1.22 6.77 15.71; O214 -0.15 7.11 15.16; C215 -1.37 5.67 16.60; C216 -0.41 4.77 17.02; C217 -0.83 3.62 17.89; O218 0.86 4.77 16.75; H219 -2.74 7.32 14.32; H220 -2.29 8.61 15.42; H221 -3.31 7.28 16.01; H222 -2.37 5.48 16.95; H223 -0.65 3.89 18.94; H224 -1.89 3.37 17.77; H225 -0.22 2.74 17.68; C226 4.31 10.10 17.26; C227 3.16 9.14 17.23; O228 3.45 7.98 16.76; C229 1.93 9.56 17.74; C230 0.79 8.76 17.89; C231 -0.49 9.37 18.39; O232 0.72 7.52 17.62; H233 4.99 9.80 18.07; H234 4.89 10.04 16.33; H235 3.98 11.12 17.43; H236 1.86 10.59 18.06; H237 -1.21 9.36 17.58; H238 -0.90 8.75 19.19; H239 -0.35 10.39 18.74; C240 3.48 5.21 16.08; O241 4.30 4.49 15.71; C242 2.75 5.89 18.44; O243 3.13 5.60 19.49", "the surface after the step": "Si121 4.41 8.80 12.27; Si123 3.09 5.91 12.52; N181 3.79 8.84 13.89; H183 3.87 7.99 14.43; H185 4.25 9.59 14.40; N187 2.19 6.55 13.86; H191 1.96 7.54 13.78; Ru211 1.87 5.98 15.69; C226 3.47 6.77 19.66; C227 2.79 7.02 18.35; O228 2.63 5.98 17.64; C229 2.41 8.33 18.02; C230 1.74 8.74 16.87; C231 1.42 10.20 16.70; O232 1.35 8.00 15.91; H233 2.89 6.04 20.23; H234 4.45 6.31 19.48; H235 3.60 7.67 20.25; H236 2.66 9.10 18.74; H237 0.34 10.35 16.82; H238 1.93 10.82 17.44; H239 1.69 10.52 15.69; C240 2.57 4.27 15.49; O241 3.10 3.26 15.50; C242 0.27 5.31 16.27; O243 -0.80 4.94 16.50"}, "notes_on_the_results": {"doubts": ["At saddle 1 none of the step's own bonds is clearly forming or breaking: each is either well beyond a bond's length or little changed by the unstable mode, in which O214 moves most. So it's either a very loose saddle or that of another motion on the way, such as a group's turning. Values that rest on it are this path's, and a better path may lie lower."]}}, {"sort": "a reaction in which the face's Si–N bond parts", "equation": "Ru(acac)₂(CO)₂ → RuC₁₂H₁₄O₆*, with new covalent bonds", "reacting_bonds": {"where_the_path's_search_began": "as in a pose that reacted while it was relaxed", "bonds_to_form": ["O218–Si138", "C216–N144"], "bonds_to_break": ["Si138–N144"], "bonds_free_to_break_or_stay": ["C216–O218"]}, "outcome": "One saddle was found on the path.", "values": [{"quantity": "barrier, from the bound molecule to the highest saddle", "eV": {"r²SCAN+rVV10": 1.43, "HSE06-D3(BJ)": 1.39, "optB88-vdW": 1.39, "rev-vdW-DF2": 1.35, "ωB97M-V": 1.38}, "agreement": "The slab's 5 methods with dispersion span 0.08 eV, or 6% of r²SCAN+rVV10's value."}, {"quantity": "energy of the highest saddle, from the reactants apart", "eV": {"r²SCAN+rVV10": 0.4, "HSE06-D3(BJ)": 0.24, "optB88-vdW": 0.18, "rev-vdW-DF2": 0.49, "ωB97M-V": 0.2}, "agreement": "The slab's 5 methods with dispersion agree on the sign, and span 0.31 eV, or 78% of r²SCAN+rVV10's value."}, {"quantity": "reaction energy with all the products on the surface, from the reactants apart", "eV": {"r²SCAN+rVV10": -0.84, "HSE06-D3(BJ)": -0.8, "optB88-vdW": -1.05, "rev-vdW-DF2": -0.65, "ωB97M-V": -0.84}, "agreement": "The slab's 5 methods with dispersion agree on the sign, and span 0.40 eV, or 48% of r²SCAN+rVV10's value."}], "states": [{"state": "the saddle", "is": "a saddle", "energy_eV": 0.4, "lengths_Å": {"O218–Si138": 2.37, "C216–N144": 1.53, "Si138–N144": 1.92, "C216–O218": 1.39}, "angles_deg": {"N144–Si138–O218": 62, "C216–O218–Si138": 90, "Si138–N144–C216": 106, "O218–C216–N144": 100}, "imaginary_wavenumber_per_cm": 151, "bonded_neighbours_Å": {"Si138": "N100 1.74, N140 1.75, N114 1.79, N144 1.92, Si117 2.53", "N144": "H180 1.02, C216 1.53, Si117 1.82, Si138 1.92", "C216": "O218 1.39, C215 1.49, C217 1.53, N144 1.53", "O218": "C216 1.39, Ru211 2.05"}, "bader_charges_e": {"Si138": 3.13, "N144": -1.66, "C216": 0.86, "O218": -1.15, "sum over the atoms from the gas": -0.46}, "gap_eV": {"r²SCAN+rVV10": 2.59, "HSE06-D3(BJ)": 3.44}, "dipole_e_Å": 0.06}, {"state": "the path's end", "is": "a minimum", "energy_eV": -0.84, "lengths_Å": {"O218–Si138": 1.61, "C216–N144": 1.32, "Si138–N144": 3.23, "C216–O218": 2.45}, "bonded_neighbours_Å": {"Si138": "O218 1.61, N100 1.76, N140 1.76, N114 1.82", "N144": "H180 1.03, C216 1.32, Si117 1.79", "C216": "N144 1.32, C215 1.42, C217 1.49", "O218": "Si138 1.61, Ru211 2.04"}, "bader_charges_e": {"Si138": 3.21, "N144": -1.6, "C216": 0.67, "O218": -1.43, "sum over the atoms from the gas": -0.58}, "gap_eV": {"r²SCAN+rVV10": 2.7, "HSE06-D3(BJ)": 3.71}, "dipole_e_Å": 0.74}]}, {"sort": "loss of its CO to the gas", "equation": "Ru(acac)₂(CO)₂ → Ru(acac)₂(CO)* + CO", "reacting_bonds": {"where_the_path's_search_began": "at an N atom bonded to three Si", "bonds_to_form": ["Ru211–N139"], "bonds_to_break": ["Ru211–C242"]}, "outcome": "One saddle was found on the path.", "doubts": ["Some of these results are doubtful; see the notes after them."], "values": [{"quantity": "barrier, from the bound molecule to the highest saddle", "eV": {"r²SCAN+rVV10": 2.03, "HSE06-D3(BJ)": 1.75, "optB88-vdW": 1.91, "rev-vdW-DF2": 2.02, "ωB97M-V": 1.57}, "agreement": "The slab's 5 methods with dispersion span 0.46 eV, or 23% of r²SCAN+rVV10's value."}, {"quantity": "energy of the highest saddle, from the reactants apart", "eV": {"r²SCAN+rVV10": 0.99, "HSE06-D3(BJ)": 0.6, "optB88-vdW": 0.7, "rev-vdW-DF2": 1.15, "ωB97M-V": 0.39}, "agreement": "The slab's 5 methods with dispersion agree on the sign, and span 0.76 eV, or 77% of r²SCAN+rVV10's value."}, {"quantity": "reaction energy with all the products on the surface, from the reactants apart", "eV": {"r²SCAN+rVV10": -0.17, "HSE06-D3(BJ)": -0.5, "optB88-vdW": -0.44, "rev-vdW-DF2": 0.01, "ωB97M-V": -0.83}, "agreement": "The slab's 5 methods with dispersion lie on both sides of zero, and span 0.84 eV, or 494% of r²SCAN+rVV10's value."}, {"quantity": "reaction energy with the by-product in the gas, from the reactants apart", "eV": {"r²SCAN+rVV10": 0.08, "HSE06-D3(BJ)": -0.21, "optB88-vdW": -0.15, "rev-vdW-DF2": 0.23, "ωB97M-V": -0.57}, "agreement": "The slab's 5 methods with dispersion disagree on the sign, and span 0.80 eV, about a value near zero."}, {"quantity": "desorption energy of the by-product, which includes the surface's relaxation afterwards, with no barrier searched for", "eV": {"r²SCAN+rVV10": 0.26, "HSE06-D3(BJ)": 0.29, "optB88-vdW": 0.29, "rev-vdW-DF2": 0.22, "ωB97M-V": 0.26}, "agreement": "The slab's 5 methods with dispersion agree on the sign, and span 0.07 eV, or 27% of r²SCAN+rVV10's value."}], "notes": ["HSE06-D3(BJ)'s values are less sure, since the program warned of the saddle (dispersion reference change)."], "states": [{"state": "the saddle", "is": "a saddle", "energy_eV": 0.99, "lengths_Å": {"Ru211–N139": 3.88, "Ru211–C242": 3.2}, "angles_deg": {"C242–Ru211–N139": 65}, "imaginary_wavenumber_per_cm": 41, "bonded_neighbours_Å": {"N139": "Si137 1.74, Si119 1.79, Si142 1.80", "Ru211": "C240 1.83, O214 1.97, O218 2.04, O228 2.04, O232 2.07", "C242": "O243 1.13"}, "bader_charges_e": {"N139": -2.37, "Ru211": 1.37, "C242": 1.19}, "gap_eV": {"r²SCAN+rVV10": 1.62, "HSE06-D3(BJ)": 2.82}, "dipole_e_Å": 1.05}, {"state": "the path's end", "is": "a minimum", "energy_eV": -0.17, "lengths_Å": {"Ru211–N139": 2.3, "Ru211–C242": 7.34}, "bonded_neighbours_Å": {"N139": "Si137 1.78, Si119 1.84, Si142 1.90, Ru211 2.30", "Ru211": "C240 1.81, O214 2.03, O218 2.03, O228 2.06, O232 2.15, N139 2.30", "C242": "O243 1.13"}, "bader_charges_e": {"N139": -2.24, "Ru211": 1.35, "C242": 1.2}, "gap_eV": {"r²SCAN+rVV10": 2.29, "HSE06-D3(BJ)": 3.46}, "dipole_e_Å": 0.83}, {"state": "the surface after the step", "is": "a minimum", "lengths_Å": {"Ru211–N139": 2.3}, "bonded_neighbours_Å": {"N139": "Si137 1.78, Si119 1.84, Si142 1.90, Ru211 2.30", "Ru211": "C240 1.81, O214 2.03, O218 2.03, O228 2.06, O232 2.14, N139 2.30"}, "bader_charges_e": {"N139": -2.24, "Ru211": 1.35}, "gap_eV": {"r²SCAN+rVV10": 2.29, "HSE06-D3(BJ)": 3.46}, "band_edges_from_the_vacuum_eV": {"r²SCAN+rVV10": {"highest_filled": -4.35, "lowest_empty": -2.06}, "HSE06-D3(BJ)": {"highest_filled": -5.16, "lowest_empty": -1.7}}, "dipole_e_Å": 0.86}], "notes_on_the_results": {"doubts": ["At the saddle none of the step's own bonds is clearly forming or breaking: each is either well beyond a bond's length or little changed by the unstable mode, in which C242 moves most. So it's either a very loose saddle or that of another motion on the way, such as a group's turning. Values that rest on it are this path's, and a better path may lie lower."]}}], "rates": {"about": "Rates are by transition-state theory, from each named method's energies on r²SCAN+rVV10's structures, with a value for each temperature. The spread is the range of the methods' logarithms. rev-vdW-DF2 and optB88-vdW are close kin, so their agreement shows little. Gases are ideal, with their translation, rigid rotation, symmetry number and spin. Calculated vibrations are r²SCAN+rVV10's harmonic ones, of the whole molecule and of the surface's light atoms that it engages. A small imaginary one counts as real, and any under 50 cm⁻¹ is raised to that. Estimated vibrations come from a rule of ours, which turns a gas's rigid motions into soft vibrations and is fitted to calculated ones, so their prefactors are only typical ones. On 919 calculated states, most of them outside that fit, it misses the free energy's thermal part by 12% on average (about 13-fold in a rate at 280 °C), and by far more with bulky ligands, so it's shifted to match a like calculated state where there is one. Every site is taken to cover 0.2 nm², to match the calculated one, to ignore its neighbours and to trap each molecule that strikes it while it's empty. Desorption follows from that by detailed balance. “At once” marks a constant over kT/h, about 10¹³ s⁻¹, where this theory fails and no spread is given. A reaction's rate is how fast an unreacted site is converted for good, if that were its only reaction. A product can fall back until its by-product leaves, or until a further step uses it up, which is assumed to take a second. Only the time that a site spends unreacted is counted, so a rate can exceed that step's. The rate includes the wait for a molecule, so it can't exceed the collisions, and methods that all reach that limit may still differ on the barrier. Tunnelling, other conformers and a weakly bound molecule's free gliding are left out, so the spread isn't the whole error. These are single steps on an ideal face, and not rates of growth.", "celsius": [150, 250, 350, 450], "gas_pressure_Pa": 10, "log10_collisions_with_a_site_per_second": [4.1, 4.1, 4.0, 4.0], "the_whole_molecule": {"vibrations": "calculated", "entropy_of_adsorption_J_per_mol_K_at_250_C_and_1_bar": -224, "desorption": {"log10_prefactor_per_second_at_250_C": 19.6, "arrhenius_activation_energy_eV_at_250_C": {"r²SCAN+rVV10": 0.93, "rev-vdW-DF2": 0.76, "optB88-vdW": 1.1, "HSE06-D3(BJ)": 1.05, "ωB97M-V": 1.08}, "log10_rate_constant_per_second": {"r²SCAN+rVV10": [8.4, 10.6, 12.0, 13.0], "rev-vdW-DF2": [10.5, 12.3, "at once", "at once"], "optB88-vdW": [6.4, 8.9, 10.6, 11.8], "HSE06-D3(BJ)": [7.1, 9.5, 11.1, 12.2], "ωB97M-V": [6.7, 9.2, 10.8, 12.0], "spread": [4.1, 3.4, null, null]}}, "log10_share_of_sites_taken_if_it_did_not_react": {"r²SCAN+rVV10": [-4.3, -6.5, -8.0, -9.0], "rev-vdW-DF2": [-6.4, -8.2, -9.4, -10.2], "optB88-vdW": [-2.3, -4.8, -6.6, -7.8], "HSE06-D3(BJ)": [-2.9, -5.4, -7.0, -8.2], "ωB97M-V": [-2.6, -5.1, -6.8, -8.0], "spread": [4.1, 3.4, 2.8, 2.4]}}, "reactions": [{"equation": "N–H* + Ru(acac)₂(CO)₂ → N–Ru(acac)(CO)₂* + Hacac", "vibrations": "calculated", "over_its_transition_state_from_the_bound_molecule": {"log10_prefactor_per_second_at_250_C": 12.5, "arrhenius_activation_energy_eV_at_250_C": {"r²SCAN+rVV10": 1.39, "rev-vdW-DF2": 1.32, "optB88-vdW": 1.29, "HSE06-D3(BJ)": 1.3, "ωB97M-V": 1.42}, "log10_rate_constant_per_second": {"r²SCAN+rVV10": [-4.1, -0.9, 1.2, 2.8], "rev-vdW-DF2": [-3.2, -0.2, 1.8, 3.3], "optB88-vdW": [-2.9, 0.0, 2.0, 3.5], "HSE06-D3(BJ)": [-3.0, 0.0, 2.0, 3.4], "ωB97M-V": [-4.4, -1.2, 1.0, 2.6], "spread": [1.5, 1.2, 1.0, 0.9]}}, "log10_reverse_rate_constant_per_second": {"r²SCAN+rVV10": [9.6, 10.4, 11.0, 11.4], "rev-vdW-DF2": [9.9, 10.7, 11.2, 11.6], "optB88-vdW": [10.1, 10.9, 11.4, 11.8], "HSE06-D3(BJ)": [10.1, 10.8, 11.3, 11.7], "ωB97M-V": [10.2, 10.9, 11.4, 11.8], "spread": [0.6, 0.5, 0.4, 0.4]}, "desorption_of_its_by_product": {"log10_prefactor_per_second_at_250_C": 19.8, "arrhenius_activation_energy_eV_at_250_C": {"r²SCAN+rVV10": 1.04, "rev-vdW-DF2": 0.81, "optB88-vdW": 1.05, "HSE06-D3(BJ)": 0.92, "ωB97M-V": 1.15}, "log10_rate_constant_per_second": {"r²SCAN+rVV10": [7.4, 9.8, 11.4, 12.5], "rev-vdW-DF2": [10.2, 12.1, "at once", "at once"], "optB88-vdW": [7.3, 9.7, 11.3, 12.4], "HSE06-D3(BJ)": [8.8, 10.9, 12.4, "at once"], "ωB97M-V": [6.1, 8.7, 10.5, 11.8], "spread": [4.1, 3.4, null, null]}}, "log10_chance_that_a_colliding_molecule_reacts_before_it_leaves": {"r²SCAN+rVV10": [-14.7, -12.2, -10.9, -10.3], "rev-vdW-DF2": [-13.9, -12.5, -11.6, -11.0], "optB88-vdW": [-12.2, -10.1, -9.0, -8.4], "HSE06-D3(BJ)": [-11.3, -9.8, -9.2, -8.8], "ωB97M-V": [-15.2, -12.5, -10.8, -9.7], "spread": [3.9, 2.7, 2.6, 2.6]}, "log10_rate_per_site_per_second_if_it_were_the_only_reaction": {"r²SCAN+rVV10": [-10.6, -8.1, -6.9, -6.3], "rev-vdW-DF2": [-9.8, -8.4, -7.6, -6.9], "optB88-vdW": [-8.1, -6.0, -4.9, -4.4], "HSE06-D3(BJ)": [-7.2, -5.7, -5.1, -4.8], "ωB97M-V": [-11.1, -8.5, -6.7, -5.7], "spread": [3.9, 2.8, 2.7, 2.5]}}, {"equation": "Ru(acac)₂(CO)₂ → RuC₁₂H₁₄O₆*, with new covalent bonds", "note": "By r²SCAN+rVV10 at 350 °C its product mostly falls back, so its rate rests on the assumed further step, and would be higher if that is quicker.", "vibrations": "calculated", "over_its_transition_state_from_the_bound_molecule": {"log10_prefactor_per_second_at_250_C": 11.0, "arrhenius_activation_energy_eV_at_250_C": {"r²SCAN+rVV10": 1.42, "rev-vdW-DF2": 1.34, "optB88-vdW": 1.37, "HSE06-D3(BJ)": 1.38, "ωB97M-V": 1.36}, "log10_rate_constant_per_second": {"r²SCAN+rVV10": [-5.9, -2.7, -0.5, 1.1], "rev-vdW-DF2": [-4.9, -1.9, 0.2, 1.7], "optB88-vdW": [-5.4, -2.2, -0.1, 1.4], "HSE06-D3(BJ)": [-5.4, -2.3, -0.1, 1.4], "ωB97M-V": [-5.2, -2.1, 0.0, 1.5], "spread": [1.0, 0.8, 0.7, 0.6]}}, "log10_reverse_rate_constant_per_second": {"r²SCAN+rVV10": [-2.6, 0.2, 2.1, 3.4], "rev-vdW-DF2": [-1.5, 1.1, 2.8, 4.1], "optB88-vdW": [-2.5, 0.2, 2.1, 3.5], "HSE06-D3(BJ)": [-0.2, 2.1, 3.7, 4.8], "ωB97M-V": [-0.2, 2.1, 3.7, 4.8], "spread": [2.4, 1.9, 1.6, 1.4]}, "log10_rate_of_first_reaching_its_product_per_site_per_second": {"r²SCAN+rVV10": [-10.2, -9.2, -8.4, -7.9], "rev-vdW-DF2": [-11.3, -10.1, -9.2, -8.5], "optB88-vdW": [-7.6, -7.1, -6.7, -6.4], "HSE06-D3(BJ)": [-8.3, -7.7, -7.2, -6.8], "ωB97M-V": [-7.8, -7.2, -6.8, -6.5], "spread": [3.7, 3.0, 2.5, 2.1]}, "log10_rate_per_site_per_second_if_it_were_the_only_reaction": {"r²SCAN+rVV10": [-10.2, -9.6, -10.5, -11.3], "rev-vdW-DF2": [-11.3, -11.2, -12.0, -12.6], "optB88-vdW": [-7.6, -7.5, -8.8, -9.8], "HSE06-D3(BJ)": [-8.5, -9.8, -10.9, -11.6], "ωB97M-V": [-8.1, -9.4, -10.5, -11.3], "spread": [3.7, 3.7, 3.2, 2.8]}}, {"equation": "Ru(acac)₂(CO)₂ → Ru(acac)₂(CO)* + CO", "vibrations": "calculated and estimated", "over_its_transition_state_from_the_bound_molecule": {"log10_prefactor_per_second_at_250_C": 11.0, "log10_rate_constant_per_second": {"r²SCAN+rVV10": [-13.0, -8.4, -5.3, -3.0], "rev-vdW-DF2": [-12.9, -8.3, -5.2, -3.0], "optB88-vdW": [-11.6, -7.2, -4.3, -2.2], "HSE06-D3(BJ)": [-9.6, -5.7, -3.0, -1.1], "ωB97M-V": [-7.6, -4.0, -1.6, 0.1], "spread": [5.4, 4.4, 3.7, 3.1]}}, "log10_rate_per_site_per_second_if_it_were_the_only_reaction": {"r²SCAN+rVV10": [-17.3, -14.9, -13.3, -12.0], "rev-vdW-DF2": [-19.2, -16.5, -14.6, -13.2], "optB88-vdW": [-13.8, -12.1, -10.9, -10.0], "HSE06-D3(BJ)": [-12.6, -11.1, -10.0, -9.3], "ωB97M-V": [-10.2, -9.1, -8.4, -7.9], "spread": [9.0, 7.4, 6.2, 5.3]}}]}, "notes_on_the_results": {"doubts": ["D3's coefficients for Ru switch near these structures, by a step of about 0.10 eV for each such atom, so HSE06-D3(BJ)'s values are less sure."]}, "run_times": ["placing of the adsorbate's starts, by geometry alone: 11 s on 4 vCPUs (Intel Xeon).", "relaxations with a learned potential, and not DFT, 2 runs (243 atoms): 4 to 97 s each on one shared H100.", "anneals by molecular dynamics, and relaxations with a learned potential, and not DFT, 5 runs (228 to 243 atoms): 57 to 110 s each on one shared H100.", "search for poses with the learned potential PET-MAD-S 1.6.0 and D3 (243 atoms): 4,691 s on 16 vCPUs (Intel Xeon).", "r²SCAN+rVV10 relaxation, with the learned potential PET-MAD choosing the steps, 20 runs (210 to 243 atoms): 72 to 1,005 s each on 16 vCPUs (AMD EPYC, Intel Xeon).", "r²SCAN+rVV10 single point, with a search for lower electronic states, 30 runs (210 to 243 atoms): 88 to 1,314 s each on 16 vCPUs (AMD EPYC, Intel Xeon).", "r²SCAN+rVV10 relaxation of a molecule in the DFT code, with the learned potential PET-MAD choosing the steps (33 atoms): 293 s on 16 vCPUs (AMD EPYC).", "r²SCAN+rVV10 single point of a molecule in the DFT code, with a search for lower electronic states (33 atoms): 55 s on 16 vCPUs (AMD EPYC).", "search for the step's paths with the learned potential PET-MAD and D3(BJ), 2 runs (243 atoms): 7,852 to 10,303 s each on 32 vCPUs (AMD EPYC, Intel Xeon).", "first guesses at the step's saddles with the learned potential PET-MAD and D3(BJ), 2 runs (243 atoms): 882 to 952 s each on 16 vCPUs (AMD EPYC, Intel Xeon).", "searches for saddles and their ends with a learned potential, and not DFT, 6 runs (243 atoms): 34 to 759 s each on one shared H100.", "turning groups about their bonds, with no energies, 2 runs: 5 s each on 4 vCPUs (AMD EPYC, Intel Xeon).", "checks of the proposed structures with the learned potential PET-MAD and D3(BJ), 2 runs (243 atoms): 733 to 1,061 s each on 8 vCPUs (Intel Xeon).", "r²SCAN+rVV10 search for saddles and their ends in the DFT code, with the learned potential PET-MAD choosing the steps, 3 runs (243 atoms): 1,485 to 7,602 s each on 32 vCPUs (AMD EPYC, Intel Xeon).", "r²SCAN+rVV10 search for saddles and their ends in the DFT code, with the learned potential PET-MAD choosing the steps, 3 runs (243 atoms): 3,010 to 7,158 s each on 16 vCPUs (AMD EPYC, Intel Xeon).", "r²SCAN+rVV10 relaxation of a molecule in the DFT code, with the learned potential PET-MAD choosing the steps, 3 runs (2 to 15 atoms): 36 to 82 s each on 8 vCPUs (AMD EPYC, Intel Xeon).", "r²SCAN+rVV10 single point of a molecule in the DFT code, with a search for lower electronic states, 3 runs (2 to 15 atoms): 31 to 119 s each on 8 vCPUs (AMD EPYC, Intel Xeon).", "rev-vdW-DF2 single point of a molecule in the DFT code, with a search for lower electronic states (33 atoms): 26 s on 16 vCPUs (AMD EPYC).", "optB88-vdW single point of a molecule in the DFT code, with a search for lower electronic states (33 atoms): 89 s on 16 vCPUs (Intel Xeon).", "HSE06-D3(BJ) single point of a molecule in the DFT code, with a search for lower electronic states (33 atoms): 57 s on 16 vCPUs (AMD EPYC).", "ωB97M-V single point of a molecule in the DFT code, with a search for lower electronic states (33 atoms): 780 s on 16 vCPUs (Intel Xeon).", "rev-vdW-DF2 single point of a molecule in the DFT code, with a search for lower electronic states, 3 runs (2 to 15 atoms): 29 to 74 s each on 8 vCPUs (Intel Xeon).", "optB88-vdW single point of a molecule in the DFT code, with a search for lower electronic states, 3 runs (2 to 15 atoms): 27 to 78 s each on 8 vCPUs (Intel Xeon).", "HSE06-D3(BJ) single point of a molecule in the DFT code, with a search for lower electronic states, 3 runs (2 to 15 atoms): 40 to 112 s each on 8 vCPUs (Intel Xeon).", "ωB97M-V single point of a molecule in the DFT code, with a search for lower electronic states, 3 runs (2 to 15 atoms): 84 to 248 s each on 8 vCPUs (Intel Xeon).", "rev-vdW-DF2 single point, with a search for lower electronic states, 2 runs (210 to 243 atoms): 90 to 106 s each on 16 vCPUs (AMD EPYC).", "optB88-vdW single point, with a search for lower electronic states, 2 runs (210 to 243 atoms): 90 to 141 s each on 16 vCPUs (AMD EPYC).", "HSE06-D3(BJ) single point, with a search for lower electronic states (210 atoms): 19 s on one H100.", "ωB97M-V single point, with a search for lower electronic states (210 atoms): 53 s on one H200.", "rev-vdW-DF2 single points on 4 structures in the DFT code, with a search for lower electronic states, 2 runs (243 atoms): 345 to 407 s each on 16 vCPUs (AMD EPYC).", "optB88-vdW single points on 4 structures in the DFT code, with a search for lower electronic states, 2 runs (243 atoms): 567 to 575 s each on 16 vCPUs (AMD EPYC).", "HSE06-D3(BJ) single points on 4 structures in the DFT code, with a search for lower electronic states, 2 runs (243 atoms): 2,025 to 2,926 s each on 16 vCPUs (AMD EPYC).", "a run of the DFT code that needed more memory, 5 runs (228 to 243 atoms): 318 to 1,118 s each on 16 vCPUs (AMD EPYC, Intel Xeon).", "ωB97M-V single points on 4 structures in the DFT code, with a search for lower electronic states, 2 runs (243 atoms): 10,763 to 11,134 s each on 32 vCPUs (Intel Xeon).", "rev-vdW-DF2 single points on 5 structures in the DFT code, with a search for lower electronic states (243 atoms): 729 s on 16 vCPUs (AMD EPYC).", "optB88-vdW single points on 5 structures in the DFT code, with a search for lower electronic states (243 atoms): 1,443 s on 16 vCPUs (Intel Xeon).", "HSE06-D3(BJ) single points on 5 structures in the DFT code, with a search for lower electronic states (243 atoms): 11,837 s on 16 vCPUs (Intel Xeon).", "ωB97M-V single points on 5 structures in the DFT code, with a search for lower electronic states (243 atoms): 9,102 s on 32 vCPUs (Intel Xeon).", "rev-vdW-DF2 single points on 3 structures in the DFT code, with a search for lower electronic states (243 atoms): 846 s on 16 vCPUs (Intel Xeon).", "optB88-vdW single points on 3 structures in the DFT code, with a search for lower electronic states (243 atoms): 599 s on 16 vCPUs (Intel Xeon).", "HSE06-D3(BJ) single points on 3 structures in the DFT code, with a search for lower electronic states (243 atoms): 5,329 s on 16 vCPUs (Intel Xeon).", "ωB97M-V single points on 3 structures in the DFT code, with a search for lower electronic states (243 atoms): 9,424 s on 32 vCPUs (Intel Xeon).", "r²SCAN+rVV10 force constants by finite differences in the DFT code, 34 runs (33 to 243 atoms): 183 to 5,304 s each on 16 vCPUs (AMD EPYC, Intel Xeon).", "HSE06-D3(BJ) single point, with a search for lower electronic states (243 atoms): 1,884 s on 16 vCPUs (Intel Xeon).", "ωB97M-V single point, with a search for lower electronic states (243 atoms): 1,423 s on 32 vCPUs (AMD EPYC).", "r²SCAN+rVV10 force constants by finite differences in the DFT code (15 atoms): 1,219 s on 8 vCPUs (Intel Xeon)."]}